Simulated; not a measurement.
{"formula": "BeO", "space_group": "P6_3mc", "property": "point defect", "of": {"defect": "interstitial Be"}, "method": {"name": "r²SCAN supercell at one k-point, searched from several starting structures in PBEsol, corrected for its size, and set against HSE06's band edges, with the energies of the states that are stable or nearly so from a larger supercell of 224 atoms", "program": "VASP 6.6.1, with our DFT code for the band edges and the permittivity, and pydefect 0.10.1 for the correction", "known_error": "This sort of defect wasn't checked systematically, but donors' levels deeper than 0.1 eV were 0.4 eV from measured ones on average, and anion vacancies' 0.6 eV; formation energies were 0.5 eV off for Schottky and Frenkel pairs, nearly all in halides, and a like calculation of neutral oxygen vacancies was 0.8 eV off; those tests had no larger supercell."}, "notes": ["Charges from +2 to 0 were calculated, in a supercell of 104 atoms whose images lie 9.7 Å apart. There, at one mean-value k-point, away from Γ, VASP relaxed six defect structures with PBEsol, and then, with r²SCAN, the best at each charge that the defect held. A relaxation stops, often at its first step in the second functional, once it is predicted to gain under 4 meV more in the first or 8 meV in the second, and that gain is counted. One that runs out of steps may have up to 50 meV left. The size correction (after Kumagai and Oba) uses a static permittivity of 6.7 to 7.5 by axis.", "Each charge's spin was chosen in PBEsol, at a k-point that splits degenerate levels, so a higher one may be the true one. Only the nearest neighbours are listed, so longer bonds may be left out. HSE06 often makes so wide a gap too narrow, by a few tenths of an eV or, in the widest, by over 2 eV, so levels may lie further from one edge or both than is given, and one just inside the true gap may be missed. The edges' error also passes into the formation energies of charged states, and of those with a shallow or localised carrier.", "The remaining notes are on the crystal's structure and ground state.", "The gap in r²SCAN is typically 20 to 30% too narrow, by our tests."], "caution": "Some of these results are doubtful; see the notes after them.", "structure": {"cell": {"a": 2.691, "c": 4.37}, "sites": [["Be", "2b", "1/3", "2/3", 0], ["O", "2b", "1/3", "2/3", 0.3777]], "relaxed_in": "r²SCAN", "starting_structure": "a measured one from the Crystallography Open Database"}, "values": {"host_band_gap_eV": 9.57, "stable_charges": [2, 1, 0], "further_charges_may_be_stable": true, "transition_levels": [{"charges": "+2/+1", "above_valence_band_eV": 6.43, "below_conduction_band_eV": 3.15}, {"charges": "+1/0", "above_valence_band_eV": 6.7, "below_conduction_band_eV": 2.88}], "formation_energy_with_fermi_level_at_valence_band_top_eV": {"+2": -4.9, "+1": 1.52, "0": 8.22}, "formation_energy_with_fermi_level_in_mid_gap_eV": 4.67, "growth_for_these_energies": {"favours_the_defect": "most", "chemical_potentials_from_elements_at_0_K_eV": {"Be": 0.0}, "in_equilibrium_with": ["elemental Be"]}, "opposite_growth": {"chemical_potentials_from_elements_at_0_K_eV": {"Be": -4.86}, "in_equilibrium_with": ["O₂ gas at 1000 K and 1 bar"], "adds_to_formation_energy_eV": 4.86}, "unpaired_electrons": {"+2": 0, "+1": 1, "0": 0}, "capture_of_a_carrier": {"charge_before": 1, "captures": "hole", "zero_phonon_line_eV": 6.43, "relaxation_energy_eV": 2.24, "mean_phonon_energy_meV": 103, "huang_rhys_factor": 21.7, "classical_barrier_to_nonradiative_capture_eV": 1.96, "emission_peak_if_radiative_eV": 4.19, "emission_width_at_300_K_eV": 1.15}}, "ground_state": {"method": "r²SCAN", "program": "our DFT code", "energy_above_hull_meV_per_atom": 0, "magnetic_order": "none"}, "notes_on_the_results": {"notes": ["Aligned by the mean electrostatic potential, HSE06's valence-band top lies 0.88 eV below r²SCAN's, and its conduction-band bottom 0.12 eV above r²SCAN's, whose gap is 8.58 eV with the supercell's settings. Unless it is said below, a deep level stays put while those edges move, so its depth changes by that edge's shift.", "With r²SCAN, VASP also relaxed the states that are stable or nearly so in a larger supercell, of 224 atoms whose images lie 12.5 Å apart, and corrected them likewise. That changed their energies by −0.06 eV at +2, −0.06 eV at +1 and −0.13 eV at 0. The results include those changes, while the structures, the relaxation that follows a capture and any other state's energy are the first cell's. Counting from the valence-band top, the first cell alone gave (+2/+1) at 6.43 eV; (+1/0) at 6.77 eV.", "At a charge of +2, it has 3 O at 1.59 Å. At a charge of +1, with one unpaired electron and 47% of the atoms' spin on one Be, it has 3 O at 1.57 Å. At a charge of 0, it has 3 O at 1.61 Å.", "At a charge of +1 the defect can capture a hole from the valence-band top, which frees 6.43 eV. The atoms then move, by 2.1 amu^½ Å in mass-weighted distance, and give 2.24 eV to phonons, so the emission peaks at 4.19 eV. Of that relaxation, 0.45 eV is the correction for the cell's size, mostly for the ions' polarisation beyond it. The motion and its forces are only those within the cell. By the forces that set off that motion, the phonons' mean energy is 103 meV, and so the Huang–Rhys factor is 22. That makes the band 1.13 eV wide at half its height in the cold, and 1.15 eV at 300 K. The two states' parabolas cross 2.0 eV up, which is the classical barrier to capture without light. Any error in HSE06's gap passes into these energies. Stiff modes rule the phonons' mean energy, so the Huang–Rhys factor is a lower bound. The hole is taken from its band's edge, though by this method it first traps itself in this crystal, by 0.62 eV, which would lower the zero-phonon line by as much. In our tests in GaN, this method's emission peaks were 0.15 to 0.9 eV too low.", "No run was made at a negative charge, since the search stops where PBEsol shows no level of the defect's own for more electrons, so such a state isn't ruled out.", "O₂ is taken as no richer than at 1000 K and 1 bar, and all else is at 0 K. With the Fermi level less than 2.45 eV above the valence-band top its energy is below zero, so it would form until it had pushed the Fermi level back."]}, "run_times": {"this_property": ["Our DFT code, r²SCAN single point (4 atoms, 486 k-points): 7 s on 4 vCPUs (Intel Xeon Platinum 8259CL).", "Our DFT code, HSE06 single point (4 atoms, 245 k-points): 2 s on 16 vCPUs (AMD EPYC).", "Our DFT code, r²SCAN single point with band energies (4 atoms, 847 k-points, bands at 4 k-points): 4 s on 4 vCPUs (AMD EPYC).", "Our DFT code, r²SCAN DFPT Γ-point phonons, permittivity and Born charges with their ground state (4 atoms, 486 k-points, 486-point k-mesh for the density and further k-points of its own for the field's response): 9 s on 4 vCPUs (AMD EPYC).", "pydefect, finite-size charge corrections, 10 runs: 2 to 3 s each on 4 vCPUs, summing to 22 s.", "Its runs, timed or not, include those on the perfect crystal, and any on an element, but not those behind its hull of competing phases."]}}